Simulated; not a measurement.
{"series": "The ions of Mo(CO)4L (L neutral), in the gas", "what_changes": "the ligand L", "about": "These values are gathered from the members' own records, and the series may have further members that aren't given here. A pair of members is compared in the methods that have both. The methods disagree on it if two put it in opposite orders, each by more than any stated margin, and it's otherwise too close to tell if one is within that margin. Signs are counted likewise. A percentage is null where the mean size is within the margin. Agreement between methods doesn't show that they're right.", "quantities": [{"quantity": "the vertical ionisation energy, in eV", "methods_and_checks": ["Single points in PySCF, in a triple-zeta basis with diffuse functions (quadruple zeta for CCSD(T)), on ωB97X-D3(BJ) structures, with a shared spin–orbit shift and, unless the value is vertical, zero-point energy. A member may never have been made. The check that follows covers only the members that are marked as within it. On 24 measured vertical ionisation energies of transition metals' compounds (d⁰ and d¹⁰ halides and oxides, metallocenes and two carbonyls), ωB97M-V is off by a mean of 0.22 eV (2.3%), which passes the limit of 5% that was set beforehand, as do its trends."], "members": [{"member": "Mo(cod)(CO)4 (L = cod, 1,5-cyclooctadiene)", "ωB97M-V": 7.1, "PBE0-D3(BJ)": 7.3, "r²SCAN-D4": 7.39, "B2GP-PLYP-D3(BJ)": 7.47}, {"member": "Mo(C4H6)(CO)4 (L = C4H6, butadiene)", "ωB97M-V": 7.49, "PBE0-D3(BJ)": 7.7, "r²SCAN-D4": 7.78, "B2GP-PLYP-D3(BJ)": 7.81}, {"member": "Mo(C2H4)(CO)4 (L = C2H4, ethylene)", "ωB97M-V": 7.76, "PBE0-D3(BJ)": 7.99, "r²SCAN-D4": 8.09, "B2GP-PLYP-D3(BJ)": 8.11}, {"member": "Mo(vtms)(CO)4 (L = vtms, vinyltrimethylsilane)", "note": "Mo(vtms)(CO)4 keeps 1 imaginary mode, of up to 189i cm⁻¹, which pushing the atoms that way didn't remove.", "ωB97M-V": 7.41, "PBE0-D3(BJ)": 7.63, "r²SCAN-D4": 7.71, "B2GP-PLYP-D3(BJ)": 7.8}, {"member": "Mo(C2Me2)(CO)4 (L = C2Me2, 2-butyne)", "ωB97M-V": 7.4, "PBE0-D3(BJ)": 7.54, "r²SCAN-D4": 7.56, "B2GP-PLYP-D3(BJ)": 7.61}, {"member": "Mo(CO)5 (L = CO, carbonyl)", "note": "It's within the check. ωB97M-V lies 0.32 eV outside the other functionals' range for this value, so the main value is unsure. In smaller compounds of transition metals where it did so, CCSD(T) usually lay towards the others.", "ωB97M-V": 8.2, "PBE0-D3(BJ)": 8.52, "r²SCAN-D4": 8.64, "B2GP-PLYP-D3(BJ)": 8.59}, {"member": "Mo(CO)4(N2) (L = N2, dinitrogen)", "note": "It's within the check. ωB97M-V lies 0.34 eV outside the other functionals' range for this value, so the main value is unsure. In smaller compounds of transition metals where it did so, CCSD(T) usually lay towards the others.", "ωB97M-V": 7.98, "PBE0-D3(BJ)": 8.32, "r²SCAN-D4": 8.47, "B2GP-PLYP-D3(BJ)": 8.4}, {"member": "Mo(CO)4(CNMe) (L = CNMe, methyl isocyanide)", "note": "It's within the check.", "ωB97M-V": 7.32, "PBE0-D3(BJ)": 7.62, "r²SCAN-D4": 7.72, "B2GP-PLYP-D3(BJ)": 7.71}, {"member": "Mo(CO)4(PF3) (L = PF3, trifluorophosphine)", "ωB97M-V": 8.35, "PBE0-D3(BJ)": 8.64, "r²SCAN-D4": 8.73, "B2GP-PLYP-D3(BJ)": 8.74}, {"member": "Mo(CO)4(PH3) (L = PH3, phosphine)", "ωB97M-V": 7.69, "PBE0-D3(BJ)": 7.95, "r²SCAN-D4": 8.05, "B2GP-PLYP-D3(BJ)": 8.07}, {"member": "Mo(CO)4(PMe3) (L = PMe3, trimethylphosphine)", "ωB97M-V": 7.31, "PBE0-D3(BJ)": 7.53, "r²SCAN-D4": 7.63, "B2GP-PLYP-D3(BJ)": 7.7}, {"member": "Mo(CO)4(NH3) (L = NH3, ammine)", "ωB97M-V": 7.38, "PBE0-D3(BJ)": 7.64, "r²SCAN-D4": 7.74, "B2GP-PLYP-D3(BJ)": 7.79}, {"member": "Mo(CO)4(NMe3) (L = NMe3, trimethylamine)", "ωB97M-V": 7.24, "PBE0-D3(BJ)": 7.47, "r²SCAN-D4": 7.56, "B2GP-PLYP-D3(BJ)": 7.63}, {"member": "Mo(CO)4(py) (L = py, pyridine)", "ωB97M-V": 7.08, "PBE0-D3(BJ)": 7.34, "r²SCAN-D4": 7.44, "B2GP-PLYP-D3(BJ)": 7.49}, {"member": "Mo(CO)4(OH2) (L = OH2, aqua)", "ωB97M-V": 7.52, "PBE0-D3(BJ)": 7.78, "r²SCAN-D4": 7.87, "B2GP-PLYP-D3(BJ)": 7.92}, {"member": "Mo(CO)4(SMe2) (L = SMe2, dimethyl sulfide)", "ωB97M-V": 7.35, "PBE0-D3(BJ)": 7.58, "r²SCAN-D4": 7.66, "B2GP-PLYP-D3(BJ)": 7.74}], "agreement": {"margin": 0.05, "all methods": {"on_each_member's_sign": {"agree": 16, "disagree": 0}, "on_each_pair's_order": {"agree": 101, "disagree": 2, "too_close_to_tell": 17}}, "PBE0-D3(BJ) against ωB97M-V": {"on_each_member's_sign": {"agree": 16, "disagree": 0}, "on_each_pair's_order": {"agree": 104, "disagree": 1, "too_close_to_tell": 15}, "mean_difference": 0.248, "mean_absolute_difference_as_percent_of_the_mean_size": 3.3, "mean_absolute_difference_in_changes_between_members_as_percent_of_their_mean_size": 13.6}, "r²SCAN-D4 against ωB97M-V": {"on_each_member's_sign": {"agree": 16, "disagree": 0}, "on_each_pair's_order": {"agree": 102, "disagree": 2, "too_close_to_tell": 16}, "mean_difference": 0.341, "mean_absolute_difference_as_percent_of_the_mean_size": 4.5, "mean_absolute_difference_in_changes_between_members_as_percent_of_their_mean_size": 19.3}, "B2GP-PLYP-D3(BJ) against ωB97M-V": {"on_each_member's_sign": {"agree": 16, "disagree": 0}, "on_each_pair's_order": {"agree": 104, "disagree": 2, "too_close_to_tell": 14}, "mean_difference": 0.375, "mean_absolute_difference_as_percent_of_the_mean_size": 5.0, "mean_absolute_difference_in_changes_between_members_as_percent_of_their_mean_size": 10.8}}}, {"quantity": "the adiabatic ionisation energy, in eV", "methods_and_checks": ["Single points in PySCF, in a triple-zeta basis with diffuse functions (quadruple zeta for CCSD(T)), on ωB97X-D3(BJ) structures, with a shared spin–orbit shift and, unless the value is vertical, zero-point energy. A member may never have been made. Each ion has the lowest form that any start reached. Other isomers weren't searched for, and may lie lower. The check that follows covers only the members that are marked as within it. On 23 measured adiabatic ionisation energies of transition metals' compounds (small oxides, carbonyls, Cp compounds and three monofluorides), ωB97M-V is off by a mean of 0.22 eV (2.9%), which passes the limit of 5% that was set beforehand, as do its trends."], "members": [{"member": "Mo(cod)(CO)4 (L = cod, 1,5-cyclooctadiene)", "note": "ωB97M-V lies 0.32 eV outside the other functionals' range for this value, so the main value is unsure. In smaller compounds of transition metals where it did so, CCSD(T) usually lay towards the others.", "ωB97M-V": 6.79, "PBE0-D3(BJ)": 7.1, "r²SCAN-D4": 7.24, "B2GP-PLYP-D3(BJ)": 7.28}, {"member": "Mo(C4H6)(CO)4 (L = C4H6, butadiene)", "note": "ωB97M-V lies 0.32 eV outside the other functionals' range for this value, so the main value is unsure. In smaller compounds of transition metals where it did so, CCSD(T) usually lay towards the others.", "ωB97M-V": 7.16, "PBE0-D3(BJ)": 7.48, "r²SCAN-D4": 7.62, "B2GP-PLYP-D3(BJ)": 7.61}, {"member": "Mo(C2H4)(CO)4 (L = C2H4, ethylene)", "note": "ωB97M-V lies 0.37 eV outside the other functionals' range for this value, so the main value is unsure. In smaller compounds of transition metals where it did so, CCSD(T) usually lay towards the others.", "ωB97M-V": 7.42, "PBE0-D3(BJ)": 7.79, "r²SCAN-D4": 7.94, "B2GP-PLYP-D3(BJ)": 7.92}, {"member": "Mo(vtms)(CO)4 (L = vtms, vinyltrimethylsilane)", "note": "ωB97M-V lies 0.33 eV outside the other functionals' range for this value, so the main value is unsure. In smaller compounds of transition metals where it did so, CCSD(T) usually lay towards the others. Its own record has more doubts.", "ωB97M-V": 7.04, "PBE0-D3(BJ)": 7.37, "r²SCAN-D4": 7.51, "B2GP-PLYP-D3(BJ)": 7.56}, {"member": "Mo(C2Me2)(CO)4 (L = C2Me2, 2-butyne)", "ωB97M-V": 7.08, "PBE0-D3(BJ)": 7.33, "r²SCAN-D4": 7.42, "B2GP-PLYP-D3(BJ)": 7.4}, {"member": "Mo(CO)5 (L = CO, carbonyl)", "note": "It's within the check. ωB97M-V lies 0.45 eV outside the other functionals' range for this value, so the main value is unsure. In smaller compounds of transition metals where it did so, CCSD(T) usually lay towards the others.", "ωB97M-V": 7.85, "PBE0-D3(BJ)": 8.3, "r²SCAN-D4": 8.49, "B2GP-PLYP-D3(BJ)": 8.41}, {"member": "Mo(CO)4(N2) (L = N2, dinitrogen)", "note": "ωB97M-V lies 0.46 eV outside the other functionals' range for this value, so the main value is unsure. In smaller compounds of transition metals where it did so, CCSD(T) usually lay towards the others.", "ωB97M-V": 7.65, "PBE0-D3(BJ)": 8.11, "r²SCAN-D4": 8.32, "B2GP-PLYP-D3(BJ)": 8.23}, {"member": "Mo(CO)4(CNMe) (L = CNMe, methyl isocyanide)", "note": "ωB97M-V lies 0.42 eV outside the other functionals' range for this value, so the main value is unsure. In smaller compounds of transition metals where it did so, CCSD(T) usually lay towards the others.", "ωB97M-V": 7.02, "PBE0-D3(BJ)": 7.44, "r²SCAN-D4": 7.6, "B2GP-PLYP-D3(BJ)": 7.56}, {"member": "Mo(CO)4(PF3) (L = PF3, trifluorophosphine)", "note": "ωB97M-V lies 0.38 eV outside the other functionals' range for this value, so the main value is unsure. In smaller compounds of transition metals where it did so, CCSD(T) usually lay towards the others.", "ωB97M-V": 7.94, "PBE0-D3(BJ)": 8.32, "r²SCAN-D4": 8.46, "B2GP-PLYP-D3(BJ)": 8.46}, {"member": "Mo(CO)4(PH3) (L = PH3, phosphine)", "note": "ωB97M-V lies 0.37 eV outside the other functionals' range for this value, so the main value is unsure. In smaller compounds of transition metals where it did so, CCSD(T) usually lay towards the others.", "ωB97M-V": 7.34, "PBE0-D3(BJ)": 7.71, "r²SCAN-D4": 7.86, "B2GP-PLYP-D3(BJ)": 7.85}, {"member": "Mo(CO)4(PMe3) (L = PMe3, trimethylphosphine)", "note": "ωB97M-V lies 0.30 eV outside the other functionals' range for this value, so the main value is unsure. In smaller compounds of transition metals where it did so, CCSD(T) usually lay towards the others.", "ωB97M-V": 6.96, "PBE0-D3(BJ)": 7.26, "r²SCAN-D4": 7.4, "B2GP-PLYP-D3(BJ)": 7.46}, {"member": "Mo(CO)4(NH3) (L = NH3, ammine)", "note": "ωB97M-V lies 0.38 eV outside the other functionals' range for this value, so the main value is unsure. In smaller compounds of transition metals where it did so, CCSD(T) usually lay towards the others.", "ωB97M-V": 7.04, "PBE0-D3(BJ)": 7.42, "r²SCAN-D4": 7.58, "B2GP-PLYP-D3(BJ)": 7.59}, {"member": "Mo(CO)4(NMe3) (L = NMe3, trimethylamine)", "note": "Mo(CO)4(NMe3)⁺ has 1 new Mo–H contact at a bonding distance (2.12 Å). So this value isn't comparable with an intact ion's. ωB97M-V lies 0.34 eV outside the other functionals' range for this value, so the main value is unsure. In smaller compounds of transition metals where it did so, CCSD(T) usually lay towards the others.", "ωB97M-V": 6.83, "PBE0-D3(BJ)": 7.16, "r²SCAN-D4": 7.32, "B2GP-PLYP-D3(BJ)": 7.34}, {"member": "Mo(CO)4(py) (L = py, pyridine)", "note": "ωB97M-V lies 0.38 eV outside the other functionals' range for this value, so the main value is unsure. In smaller compounds of transition metals where it did so, CCSD(T) usually lay towards the others.", "ωB97M-V": 6.74, "PBE0-D3(BJ)": 7.11, "r²SCAN-D4": 7.27, "B2GP-PLYP-D3(BJ)": 7.28}, {"member": "Mo(CO)4(OH2) (L = OH2, aqua)", "note": "ωB97M-V lies 0.38 eV outside the other functionals' range for this value, so the main value is unsure. In smaller compounds of transition metals where it did so, CCSD(T) usually lay towards the others.", "ωB97M-V": 7.11, "PBE0-D3(BJ)": 7.49, "r²SCAN-D4": 7.65, "B2GP-PLYP-D3(BJ)": 7.66}, {"member": "Mo(CO)4(SMe2) (L = SMe2, dimethyl sulfide)", "note": "ωB97M-V lies 0.31 eV outside the other functionals' range for this value, so the main value is unsure. In smaller compounds of transition metals where it did so, CCSD(T) usually lay towards the others.", "ωB97M-V": 7.0, "PBE0-D3(BJ)": 7.31, "r²SCAN-D4": 7.43, "B2GP-PLYP-D3(BJ)": 7.5}], "agreement": {"margin": 0.05, "all methods": {"on_each_member's_sign": {"agree": 16, "disagree": 0}, "on_each_pair's_order": {"agree": 98, "disagree": 3, "too_close_to_tell": 19}}, "PBE0-D3(BJ) against ωB97M-V": {"on_each_member's_sign": {"agree": 16, "disagree": 0}, "on_each_pair's_order": {"agree": 101, "disagree": 1, "too_close_to_tell": 18}, "mean_difference": 0.358, "mean_absolute_difference_as_percent_of_the_mean_size": 5.0, "mean_absolute_difference_in_changes_between_members_as_percent_of_their_mean_size": 16.0}, "r²SCAN-D4 against ωB97M-V": {"on_each_member's_sign": {"agree": 16, "disagree": 0}, "on_each_pair's_order": {"agree": 99, "disagree": 1, "too_close_to_tell": 20}, "mean_difference": 0.509, "mean_absolute_difference_as_percent_of_the_mean_size": 7.1, "mean_absolute_difference_in_changes_between_members_as_percent_of_their_mean_size": 22.7}, "B2GP-PLYP-D3(BJ) against ωB97M-V": {"on_each_member's_sign": {"agree": 16, "disagree": 0}, "on_each_pair's_order": {"agree": 100, "disagree": 3, "too_close_to_tell": 17}, "mean_difference": 0.509, "mean_absolute_difference_as_percent_of_the_mean_size": 7.1, "mean_absolute_difference_in_changes_between_members_as_percent_of_their_mean_size": 14.4}}}, {"quantity": "the adiabatic electron affinity, in eV", "methods_and_checks": ["Single points in PySCF, in a triple-zeta basis with diffuse functions (quadruple zeta for CCSD(T)), on ωB97X-D3(BJ) structures, with a shared spin–orbit shift and, unless the value is vertical, zero-point energy. A member may never have been made. Each ion has the lowest form that any start reached. Other isomers weren't searched for, and may lie lower. The check that follows covers only the members that are marked as within it. On 36 measured adiabatic electron affinities of transition metals' compounds (mostly oxides and carbonyls, with only two halides), ωB97M-V is off by a mean of 0.20 eV (9.8%), which passes the limit of 12% that was set beforehand, as do its trends."], "members": [{"member": "Mo(cod)(CO)4 (L = cod, 1,5-cyclooctadiene)", "ωB97M-V": 0.05, "PBE0-D3(BJ)": 0.24, "r²SCAN-D4": 0.4, "B2GP-PLYP-D3(BJ)": 0.09}, {"member": "Mo(C4H6)(CO)4 (L = C4H6, butadiene)", "note": "Mo(C4H6)(CO)4⁻ has 1 stretched or broken Mo–C bond (3.33 Å). So this value isn't comparable with an intact ion's. ", "ωB97M-V": 0.72, "PBE0-D3(BJ)": 1.05, "r²SCAN-D4": 1.23, "B2GP-PLYP-D3(BJ)": 0.96}, {"member": "Mo(C2H4)(CO)4 (L = C2H4, ethylene)", "ωB97M-V": 1.45, "PBE0-D3(BJ)": 1.64, "r²SCAN-D4": 1.78, "B2GP-PLYP-D3(BJ)": 1.63}, {"member": "Mo(vtms)(CO)4 (L = vtms, vinyltrimethylsilane)", "note": "Mo(vtms)(CO)4 keeps 1 imaginary mode, of up to 189i cm⁻¹, which pushing the atoms that way didn't remove.", "ωB97M-V": 1.41, "PBE0-D3(BJ)": 1.63, "r²SCAN-D4": 1.74, "B2GP-PLYP-D3(BJ)": 1.54}, {"member": "Mo(C2Me2)(CO)4 (L = C2Me2, 2-butyne)", "ωB97M-V": 0.71, "PBE0-D3(BJ)": 0.91, "r²SCAN-D4": 1.02, "B2GP-PLYP-D3(BJ)": 0.78}, {"member": "Mo(CO)5 (L = CO, carbonyl)", "note": "It's within the check.", "ωB97M-V": 1.77, "PBE0-D3(BJ)": 2.0, "r²SCAN-D4": 2.14, "B2GP-PLYP-D3(BJ)": 1.96}, {"member": "Mo(CO)4(N2) (L = N2, dinitrogen)", "ωB97M-V": 1.56, "PBE0-D3(BJ)": 1.84, "r²SCAN-D4": 2.01, "B2GP-PLYP-D3(BJ)": 1.78}, {"member": "Mo(CO)4(CNMe) (L = CNMe, methyl isocyanide)", "ωB97M-V": 1.27, "PBE0-D3(BJ)": 1.51, "r²SCAN-D4": 1.68, "B2GP-PLYP-D3(BJ)": 1.46}, {"member": "Mo(CO)4(PF3) (L = PF3, trifluorophosphine)", "ωB97M-V": 2.01, "PBE0-D3(BJ)": 2.16, "r²SCAN-D4": 2.27, "B2GP-PLYP-D3(BJ)": 2.16}, {"member": "Mo(CO)4(PH3) (L = PH3, phosphine)", "ωB97M-V": 1.42, "PBE0-D3(BJ)": 1.6, "r²SCAN-D4": 1.73, "B2GP-PLYP-D3(BJ)": 1.56}, {"member": "Mo(CO)4(PMe3) (L = PMe3, trimethylphosphine)", "ωB97M-V": 1.26, "PBE0-D3(BJ)": 1.42, "r²SCAN-D4": 1.55, "B2GP-PLYP-D3(BJ)": 1.41}, {"member": "Mo(CO)4(NH3) (L = NH3, ammine)", "ωB97M-V": 0.95, "PBE0-D3(BJ)": 1.14, "r²SCAN-D4": 1.27, "B2GP-PLYP-D3(BJ)": 1.11}, {"member": "Mo(CO)4(NMe3) (L = NMe3, trimethylamine)", "ωB97M-V": 0.97, "PBE0-D3(BJ)": 1.14, "r²SCAN-D4": 1.28, "B2GP-PLYP-D3(BJ)": 1.08}, {"member": "Mo(CO)4(py) (L = py, pyridine)", "ωB97M-V": 0.97, "PBE0-D3(BJ)": 1.26, "r²SCAN-D4": 1.46, "B2GP-PLYP-D3(BJ)": 1.16}, {"member": "Mo(CO)4(OH2) (L = OH2, aqua)", "ωB97M-V": 1.02, "PBE0-D3(BJ)": 1.22, "r²SCAN-D4": 1.36, "B2GP-PLYP-D3(BJ)": 1.15}, {"member": "Mo(CO)4(SMe2) (L = SMe2, dimethyl sulfide)", "note": "Mo(CO)4(SMe2)⁻ has 1 stretched or broken C–S bond (3.55 Å) and 1 new Mo–C contact at a bonding distance (2.30 Å). So this value isn't comparable with an intact ion's. That form came from a start with a ligand already split, which anions with most other ligands didn't have.", "ωB97M-V": 1.7, "PBE0-D3(BJ)": 1.62, "r²SCAN-D4": 1.79, "B2GP-PLYP-D3(BJ)": 1.6}], "agreement": {"margin": 0.05, "all methods": {"on_each_member's_sign": {"agree": 15, "disagree": 0, "too_close_to_tell": 1}, "on_each_pair's_order": {"agree": 102, "disagree": 1, "too_close_to_tell": 17}}, "PBE0-D3(BJ) against ωB97M-V": {"on_each_member's_sign": {"agree": 15, "disagree": 0, "too_close_to_tell": 1}, "on_each_pair's_order": {"agree": 106, "disagree": 1, "too_close_to_tell": 13}, "mean_difference": 0.196, "mean_absolute_difference_as_percent_of_the_mean_size": 17.2, "mean_absolute_difference_in_changes_between_members_as_percent_of_their_mean_size": 15.8}, "r²SCAN-D4 against ωB97M-V": {"on_each_member's_sign": {"agree": 15, "disagree": 0, "too_close_to_tell": 1}, "on_each_pair's_order": {"agree": 104, "disagree": 1, "too_close_to_tell": 15}, "mean_difference": 0.342, "mean_absolute_difference_as_percent_of_the_mean_size": 28.4, "mean_absolute_difference_in_changes_between_members_as_percent_of_their_mean_size": 19.1}, "B2GP-PLYP-D3(BJ) against ωB97M-V": {"on_each_member's_sign": {"agree": 15, "disagree": 0, "too_close_to_tell": 1}, "on_each_pair's_order": {"agree": 106, "disagree": 1, "too_close_to_tell": 13}, "mean_difference": 0.137, "mean_absolute_difference_as_percent_of_the_mean_size": 12.4, "mean_absolute_difference_in_changes_between_members_as_percent_of_their_mean_size": 15.4}}}, {"quantity": "the peak of the total cross section for ionisation by electrons, in Å²", "methods_and_checks": ["The binary-encounter-Bethe (BEB) model, on PySCF's Hartree–Fock orbitals with its threshold moved to DFT's ionisation energy, or on G₀W₀'s levels from ωB97X-D3(BJ). Both have core potentials beyond Ne. On 1 measured peak cross section of a transition metal's compound, BEB on Hartree–Fock's levels is off by 0.30 Å² (2.0%), but that is too few to judge."], "members": [{"member": "Mo(cod)(CO)4 (L = cod, 1,5-cyclooctadiene)", "BEB on Hartree–Fock's levels": 33.8, "BEB on G₀W₀'s levels": 39.9}, {"member": "Mo(C4H6)(CO)4 (L = C4H6, butadiene)", "BEB on Hartree–Fock's levels": 24.5, "BEB on G₀W₀'s levels": 28.7}, {"member": "Mo(C2H4)(CO)4 (L = C2H4, ethylene)", "BEB on Hartree–Fock's levels": 20.5, "BEB on G₀W₀'s levels": 24.0}, {"member": "Mo(vtms)(CO)4 (L = vtms, vinyltrimethylsilane)", "note": "Mo(vtms)(CO)4 keeps 1 imaginary mode, of up to 189i cm⁻¹, which pushing the atoms that way didn't remove.", "BEB on Hartree–Fock's levels": 31.3, "BEB on G₀W₀'s levels": 36.7}, {"member": "Mo(C2Me2)(CO)4 (L = C2Me2, 2-butyne)", "BEB on Hartree–Fock's levels": 24.3, "BEB on G₀W₀'s levels": 28.6}, {"member": "Mo(CO)5 (L = CO, carbonyl)", "BEB on Hartree–Fock's levels": 18.3, "BEB on G₀W₀'s levels": 21.1}, {"member": "Mo(CO)4(N2) (L = N2, dinitrogen)", "BEB on Hartree–Fock's levels": 18.4, "BEB on G₀W₀'s levels": 21.3}, {"member": "Mo(CO)4(CNMe) (L = CNMe, methyl isocyanide)", "BEB on Hartree–Fock's levels": 22.4, "BEB on G₀W₀'s levels": 26.0}, {"member": "Mo(CO)4(PF3) (L = PF3, trifluorophosphine)", "BEB on Hartree–Fock's levels": 19.9, "BEB on G₀W₀'s levels": 23.7}, {"member": "Mo(CO)4(PH3) (L = PH3, phosphine)", "BEB on Hartree–Fock's levels": 20.8, "BEB on G₀W₀'s levels": 23.7}, {"member": "Mo(CO)4(PMe3) (L = PMe3, trimethylphosphine)", "BEB on Hartree–Fock's levels": 27.9, "BEB on G₀W₀'s levels": 32.4}, {"member": "Mo(CO)4(NH3) (L = NH3, ammine)", "BEB on Hartree–Fock's levels": 19.6, "BEB on G₀W₀'s levels": 22.7}, {"member": "Mo(CO)4(NMe3) (L = NMe3, trimethylamine)", "BEB on Hartree–Fock's levels": 26.2, "BEB on G₀W₀'s levels": 30.4}, {"member": "Mo(CO)4(py) (L = py, pyridine)", "BEB on Hartree–Fock's levels": 27.6, "BEB on G₀W₀'s levels": 32.4}, {"member": "Mo(CO)4(OH2) (L = OH2, aqua)", "BEB on Hartree–Fock's levels": 18.5, "BEB on G₀W₀'s levels": 21.8}, {"member": "Mo(CO)4(SMe2) (L = SMe2, dimethyl sulfide)", "BEB on Hartree–Fock's levels": 24.8, "BEB on G₀W₀'s levels": 29.1}], "agreement": {"BEB on G₀W₀'s levels against BEB on Hartree–Fock's levels": {"on_each_member's_sign": {"agree": 16, "disagree": 0}, "on_each_pair's_order": {"agree": 117, "disagree": 1, "too_close_to_tell": 2}, "mean_difference": 3.98, "mean_absolute_difference_as_percent_of_the_mean_size": 16.8, "mean_absolute_difference_in_changes_between_members_as_percent_of_their_mean_size": 19.7}}}, {"quantity": "the mean static electronic polarisability, in Å³", "methods_and_checks": ["ωB97M-V without its VV10 term, in PySCF, with all electrons in x2c-TZVPPall and diffuse functions. The polarisability is the electronic part alone, from the dipole in small static fields. The check that follows covers only the members that are marked as within it. On 16 measured polarisabilities (of hydrides, halides, three metallocenes and OsO4), ωB97M-V is off by a mean of 0.31 Å³ (3.6%), which passes the limit of 6% that was set beforehand, as do its trends."], "members": [{"member": "Mo(cod)(CO)4 (L = cod, 1,5-cyclooctadiene)", "ωB97M-V": 28.7}, {"member": "Mo(C4H6)(CO)4 (L = C4H6, butadiene)", "ωB97M-V": 22.7}, {"member": "Mo(C2H4)(CO)4 (L = C2H4, ethylene)", "ωB97M-V": 20.0}, {"member": "Mo(vtms)(CO)4 (L = vtms, vinyltrimethylsilane)", "note": "Mo(vtms)(CO)4 keeps 1 imaginary mode, of up to 189i cm⁻¹, which pushing the atoms that way didn't remove.", "ωB97M-V": 28.7}, {"member": "Mo(C2Me2)(CO)4 (L = C2Me2, 2-butyne)", "ωB97M-V": 23.3}, {"member": "Mo(CO)5 (L = CO, carbonyl)", "ωB97M-V": 18.7}, {"member": "Mo(CO)4(N2) (L = N2, dinitrogen)", "ωB97M-V": 18.9}, {"member": "Mo(CO)4(CNMe) (L = CNMe, methyl isocyanide)", "ωB97M-V": 22.5}, {"member": "Mo(CO)4(PF3) (L = PF3, trifluorophosphine)", "ωB97M-V": 19.8}, {"member": "Mo(CO)4(PH3) (L = PH3, phosphine)", "ωB97M-V": 20.7}, {"member": "Mo(CO)4(PMe3) (L = PMe3, trimethylphosphine)", "ωB97M-V": 25.8}, {"member": "Mo(CO)4(NH3) (L = NH3, ammine)", "ωB97M-V": 17.9}, {"member": "Mo(CO)4(NMe3) (L = NMe3, trimethylamine)", "ωB97M-V": 22.8}, {"member": "Mo(CO)4(py) (L = py, pyridine)", "ωB97M-V": 26.3}, {"member": "Mo(CO)4(OH2) (L = OH2, aqua)", "ωB97M-V": 17.2}, {"member": "Mo(CO)4(SMe2) (L = SMe2, dimethyl sulfide)", "ωB97M-V": 23.3}]}]}